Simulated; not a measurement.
{"formula": "La2GdMg3Ir2Pd", "space_group": "Amm2", "property": "orbital make-up of the electronic states", "method": {"name": "r²SCAN, with Löwdin's projections of the states", "program": "our DFT code", "known_error": "In our tests on 61 crystals, our DFT code and VASP agreed within 0.05 eV on a centre and 1 point on a share nine times in ten, but another choice of orbitals often changes a share by 10 to 60% of itself, and typically moves a centre by 0.1 eV, or by 0.3 for an early metal's d and 0.7 for a metal's p."}, "notes": ["Our DFT code projects the states on free atoms' orbitals, made orthogonal by Löwdin's method, and our own script averages over energy, so counts and shares are approximate.", "A shell's centre is the mean energy of the middle 80% of its filled states, over all its element's atoms, and its marks are the means around their 10% and 90% points. Its count includes its share of the bonds, so a formally empty shell has one too.", "r²SCAN puts Gd's filled 4f states about 3 eV too high, and its empty ones too low.", "Energies are from the Fermi level, and states are counted down to −12 eV, or −17 for La 5d and Gd 5d. A shell may have gaps between its marks, so its centre is a mean and needn't be a level. Weight in a distant band can pull a mark far out, and the centre too.", "Densities of states are of both spins, and are converged to about 5%, except beside narrow peaks and in dips. Those at the Fermi level are averaged over about 0.1 eV, so beside a steep edge they take in its tail.", "The rest of the states lies in shells that aren't named, such as most elements' outer s, or in no orbital, as between the atoms. Most metals' empty p shells aren't projected on, so their neighbours' counts and shares take in part of that weight.", "The d shells of La and Gd are wide enough to take in part of the neighbours' states, so their weight in the filled states and at the Fermi level can be too high.", "The f shell of La is empty in the free atom, so its count is mixed in from other states, and its weight in the filled states and at the Fermi level depends much on the projection.", "These states are calculated without spin–orbit coupling, which would split Gd 4f and Ir 5d.", "The remaining notes are on the crystal's structure and ground state.", "r²SCAN can choose the wrong magnetic order in a metal."], "caution": "The crystal's structure or ground state is in some doubt; see the notes after the results.", "structure": {"cell": {"a": 4.102, "b": 13.067, "c": 7.474}, "sites": [["La", "4d", 0, 0.2124, 0], ["Gd", "2a", 0, 0, 0.3696], ["Mg", "2b", 0.5, 0, 0.0336], ["Mg", "4e", 0.5, 0.1174, 0.6643], ["Ir", "4e", 0.5, 0.1626, 0.2872], ["Pd", "2a", 0, 0, 0.7823]], "relaxed_in": "r²SCAN", "starting_structure": "a calculated one from the Open Quantum Materials Database"}, "values": {"filled_shells": {"La 5d": {"electrons_per_atom": 2.4, "centre_eV": -2.41, "lower_mark_eV": -4.2, "upper_mark_eV": -0.3}, "La 4f": {"electrons_per_atom": 0.2, "centre_eV": -1.87, "lower_mark_eV": -3.2, "upper_mark_eV": -0.3}, "Gd 5d": {"electrons_per_atom": 2.2, "centre_eV": -2.43, "lower_mark_eV": -4.1, "upper_mark_eV": -0.4}, "Gd 4f": {"electrons_per_atom": 7.1, "centre_eV": -5.3, "lower_mark_eV": -5.3, "upper_mark_eV": -5.3}, "Ir 5d": {"electrons_per_atom": 8.2, "centre_eV": -2.38, "lower_mark_eV": -3.2, "upper_mark_eV": -1.5}, "Pd 4d": {"electrons_per_atom": 9.5, "centre_eV": -3.4, "lower_mark_eV": -4.1, "upper_mark_eV": -2.7}}, "states_at_the_fermi_level_per_eV_per_atom": 0.59, "mean_states_per_eV_per_atom_in_ranges_from_the_fermi_level": {"−1.5 to 0 eV": 0.45, "−0.3 to 0 eV": 0.54, "0 to 0.3 eV": 0.64, "0 to 1.5 eV": 0.67}, "shares_at_the_fermi_level_percent": {"La 5d": 34, "Gd 5d": 16, "Ir 5d": 12, "La 4f": 4, "Pd 4d": 2, "Gd 4f": 1, "the rest": 32}, "states_at_the_fermi_level_per_eV_per_atom_of_its_element": {"La 5d": 0.91, "La 4f": 0.094, "Gd 5d": 0.86, "Gd 4f": 0.037, "Ir 5d": 0.31, "Pd 4d": 0.1}}, "ground_state": {"method": "r²SCAN", "program": "our DFT code", "energy_above_hull_meV_per_atom": 3, "magnetic_order": "ferromagnetic", "kind_of_order_is_decided_in_this_method": false}, "notes_on_the_results": {"notes": ["Within 1.5 eV of the Fermi level the density of states, per eV and atom and averaged over about 0.1 eV, is highest (0.79) at +0.45 eV. Within 1.5 eV of the Fermi level it is lowest (0.33) at −0.65 eV.", "The remaining notes are on the crystal's structure and ground state.", "The magnetic order is undecided, since the lowest states are too close to rank with confidence."]}, "run_times": {"this_property": ["Our DFT code, r²SCAN single point with density of states (9 atoms, 324 k-points, 1,600-point k-mesh for the density of states, spin-polarised): 72 s on 16 vCPUs (AMD EPYC)."]}}